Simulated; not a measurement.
{"formula": "AgRhF6", "space_group": "P-1", "property": "magnetic ground state among collinear orders", "method": {"name": "r²SCAN", "program": "dft", "known_error": "On insulators without a U in our tests, it told rightly whether a magnet has a net moment or is an antiferromagnet in 124 of 135, missed measured ordered moments by 0.4 μB on average, and gave an order to 9 of 22 that really have none. Its competing phases and elements may have used any of our builds. Put on one zero, their energies agreed within 0.13 meV per atom in nine of ten, but about one magnetic run in fifty ended in another state."}, "notes": ["The moments are spins alone, and a site's is that within a sphere whose radius is about 0.4 of its atom's shortest bond. That holds only a third to three quarters of a 4d or 5d ion's spin.", "A label such as F1 counts that element's sites, in the structure's order."], "caution": "Some of these results are doubtful; see the notes after them.", "values": {"magnetic_order": "ferromagnetic", "kind_of_order_is_decided_in_this_method": true, "net_moment_μB_per_formula_unit": 2.0, "magnetisation_T": 0.22, "site_moments_μB": {"Ag": 0.47, "Rh": 0.69, "F1": 0.1, "F3": 0.09, "F2": 0.12}, "list_of_orders": [{"order": "parallel spins", "energy_meV_per_magnetic_atom": 0}, {"order": "spins opposed in none of the Ag–Rh pairs at 3.68 Å, none at 3.78 Å and all at 3.95 Å", "energy_meV_per_magnetic_atom": 9.3}, {"order": "spins opposed in none of the Ag–Rh pairs at 3.68 Å, half at 3.78 Å and none at 3.95 Å", "energy_meV_per_magnetic_atom": 11.1}, {"order": "spins opposed in none of the Ag–Rh pairs at 3.68 Å, all at 3.78 Å and none at 3.95 Å", "energy_meV_per_magnetic_atom": 18.0}, {"order": "spins opposed in all of the Ag–Rh pairs at 3.68 Å, none at 3.78 Å and none at 3.95 Å (0.5 μB on Rh)", "energy_meV_per_magnetic_atom": 26}, {"order": "Ag opposed to Rh (spins opposed in all of the Ag–Rh pairs at 3.68 Å, all at 3.78 Å and all at 3.95 Å) (0.4 μB on Rh)", "energy_meV_per_magnetic_atom": 48}]}, "structure": {"cell": {"a": 4.986, "b": 5.034, "c": 5.551, "alpha": 113.66, "beta": 91.44, "gamma": 118.79}, "sites": [["Ag", "1a", 0, 0, 0], ["Rh", "1f", 0.5, 0, 0.5], ["F", "2i", 0.1222, 0.5741, 0.2775], ["F", "2i", 0.2677, 0.1524, 0.7212], ["F", "2i", 0.4355, 0.1728, 0.2641]], "relaxed_in": "r²SCAN", "starting_structure": "a calculated one from the Alexandria database"}, "ground_state": {"method": "r²SCAN", "program": "dft", "energy_above_hull_meV_per_atom": 0}, "notes_on_the_results": {"notes": ["By their coarse meshes of k-points, the list's energies can be several meV off.", "The crystal's relaxation began in space group C2/m with 8 atoms in the primitive cell, and didn't keep that symmetry.", "This is the lowest state found from 36 collinear starts. The list's distances and energies, per Ag or Rh atom, are from rougher runs with fewer k-points, on one structure close to the final one. The list leaves out further states, from +26 up.", "Parallel spins gain 104 meV per Ag or Rh atom by a distortion that changes the crystal's symmetry, to which an opposed order led.", "Without a U, the gap in r²SCAN of a compound with moments on an open d shell can be several times too narrow.", "The ground state leaves out spin–orbit coupling, which is strong on Rh, and can change or remove the moments, and with them the order and any gap."]}}